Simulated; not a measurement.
{"formula": "Ba3V4O13", "space_group": "C2/c", "property": "the electronic and static permittivities, Born charges and optical vibrations at Γ", "method": {"name": "the dielectric response, starting from the crystal as relaxed in HSEsol", "program": "our DFT code", "run_in": "HSEsol", "as_run": ["Our DFT code calculated the response to a field and the vibrations at Γ by perturbation theory in HSEsol, for the relaxed crystal. The force constants come from a coarser k-mesh than usual, and are corrected by the change that r²SCAN shows between the two."], "by_quantity": ["birefringence: HSEsol, of the electrons alone, at long wavelengths; in size", "refractive index: HSEsol, of the electrons alone, at long wavelengths"], "in_general": "Perturbation theory gives the electronic permittivity and, except in most magnets, the Born charges. Where it can't take the ground state's functional, another stands in. Harmonic vibrations give the ions' part. Against measurements, r²SCAN's electronic permittivity was typically 5% off (HSE06's 2%), at worst 31% high or 66% low, and the top frequency 3%. Across 120 crystals, r²SCAN's static permittivity was typically 4% off below 20, and 21% above. Our DFT code gives the electrons' response and force constants. A repeat uses VASP. Our own scripts take slopes where runs give only forces or Berry phases, impose symmetry and sum rules, find the modes, and apply Gonze and Lee's formulas."}, "notes": ["Our DFT code calculated the response to a field and the vibrations at Γ by perturbation theory in HSEsol, for the relaxed crystal. The force constants come from a coarser k-mesh than usual, and are corrected by the change that r²SCAN shows between the two."], "values": {"electronic_permittivity": 3.21, "static_permittivity": 9.8, "refractive_index": 1.793, "birefringence": 0.046, "lowest_optical_vibration_at_Γ_in_cm⁻¹": 50, "highest_vibration_at_Γ_without_the_longitudinal_shift_in_cm⁻¹": 1015, "highest_vibration_at_Γ_with_the_longitudinal_shift_in_cm⁻¹": 1029}, "structure": {"cell": {"a": 15.731, "b": 8.802, "c": 10.161, "beta": 110.68}, "sites": [["Ba", "4e", 0, 0.0978, 0.25], ["Ba", "8f", 0.2016, 0.1742, 0.6876], ["V", "8f", 0.0895, 0.1936, -0.0039], ["V", "8f", 0.1102, 0.4742, 0.3618], ["O", "4e", 0, 0.4172, 0.25], ["O", "8f", 0.0201, 0.1579, 0.5435], ["O", "8f", 0.1076, 0.3939, -0.013], ["O", "8f", 0.128, 0.0982, 0.8872], ["O", "8f", 0.1436, 0.1396, 0.1619], ["O", "8f", 0.1625, 0.3188, 0.4348], ["O", "8f", 0.1666, 0.4561, 0.769]], "relaxed_in": "HSEsol", "starting_structure": "a measured one from the Crystallography Open Database"}, "notes_on_the_results": {"notes": ["Electronic permittivity ε∞, with the ions held: 3.28 along b, and from 3.12 to 3.25 in the plane of a and c, with a mean of 3.21. Well below the gap and above the vibrations, the mean gives a refractive index of 1.793, and the birefringence is 0.046.", "Born charges in e, as means over directions, with their range over an element's sites: Ba +2.70 to +3.02, V +3.55 to +3.90, O −2.14 to −1.58.", "Static permittivity, with the ions free and the cell held: 10.3 along b, and from 8.86 to 10.1 in the plane of a and c, with a mean of 9.76. Of the 6.54 that the ions add to the mean, 0.78 comes from the vibration at 140 cm⁻¹ (kinetic energy 43% Ba, 34% O and 23% V), 0.75 from that at 113 cm⁻¹ (61% O, 24% V and 15% Ba) and 0.68 from that at 55 cm⁻¹ (44% O, 33% Ba and 23% V). The polar vibrations' mean frequency, weighted by what each adds and taken over inverse squares, is 99 cm⁻¹.", "Optical vibrations at Γ, without the longitudinal shift, run from 50 to 1015 cm⁻¹, and number 117. The lowest one's kinetic energy is 53% Ba, 32% O and 15% V, and the highest one's 83% O and 17% V. With the field that a long polar wave brings, the highest frequency in any direction is 1029 cm⁻¹, and that vibration's kinetic energy is 75% O and 25% V."]}, "run_times": {"this_calculation": ["Our DFT code, HSEsol DFPT Γ-point phonons with their ground state (40 atoms, 9 k-points): 2.3 h on 32 vCPUs (Intel Xeon).", "Our DFT code, r²SCAN DFPT Γ-point phonons with their ground state, 2 runs (40 atoms): 91 s (18 k-points) and 1.9 min (9 k-points) on 16 vCPUs (AMD EPYC).", "Our DFT code, HSEsol single point (40 atoms, 6 k-points): 4.2 min on 16 vCPUs (AMD EPYC).", "Our DFT code, HSEsol DFPT permittivity and Born charges with their ground state (40 atoms, 6 k-points): 12 min on 32 vCPUs (Intel Xeon).", "Together these used 82 vCPU-hours."]}}